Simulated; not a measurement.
{"material": "amorphous Be₀.₈Al₀.₂O₁.₁ on GaN", "family": "amorphous insulators on GaN and silicon carbide", "design": {"channel": "GaN", "host": "Be", "guest": "Al", "share": 0.2, "nitrogen": 0}, "what": "one cell of amorphous Be₀.₈Al₀.₂O₁.₁", "formula": "Al14Be56O77", "method": "Quenched from the melt with the learned potential PET-MAD, which also gave the vibrations, and relaxed with its cell in r²SCAN (our DFT code). The gap with vibrations is from one snapshot, so its difference from the gap at rest is noisy. A gap is at Γ. It passes over one filled level for every 20 anions, and up to as many empty ones that are spread over fewer than ten atoms. The optical permittivity is from r²SCAN in VASP.", "check_against_measurements": {"summary": "Barriers for holes were compared with 18 photoemission values from three groups, mostly of simple oxides on GaN. A change of insulator within one group's values was 0.63 eV off, against 1.03 eV for predicting no change, but among the metal oxides alone it was hardly better than predicting no change. Barriers for electrons failed the same check (1.6 eV off, no better than no change), and oxynitrides, the interface's own dipole and the other properties are unchecked.", "properties": {"barrier for holes": {"bar": "missed, with an error in a change of 0.63 eV, where 0.5 was allowed and predicting no change gives 1.03", "least_change_taken_as_resolved": "0.65 eV"}}, "failed": {"barrier for electrons": "an error in a change of 1.63 eV, against a bar of 0.50 and 1.60 for predicting no change"}}, "known_limit": "Against 12 measured cases on GaN and SiC, ten of this method's conduction edges were within about 0.8 eV, as often high as low. MgO's was about 3 eV too low, and that of an oxide of Al and Ti 1.5 eV too high. So a change in the barrier for electrons between insulators was no better than predicting none.", "caveats": ["By our own rule, a cell is partly crystallised if its cations' strongest Bragg peak is over half a perfect crystal's. Glassy ones have 0.15 to 0.4 of it, and some lie between.", "The hybrid's gaps of these glasses can miss those of real films by about 2 eV either way. Silica's is 9.9 eV against a measured 8.9 (Afanas'ev and Stesmans, 2000), and MgO's barriers on GaN are 2.3 eV for holes and 0.1 for electrons, against a measured 1.2 and 2.8 (Supardan and colleagues, 2019)."], "quench_ps": 14.4, "partly_crystallised": false, "density_g_cm3": 2.424, "optical_permittivity_zz": 2.581, "gap_ev": {"r2scan": 5.129, "hse06": 6.263, "dielectric_dependent_pbe0": 8.369, "dielectric_dependent_pbe0_with_vibrations": 7.999}, "cations": {"Al": {"anions_around": 4.214, "median_bond_angstrom": 1.778}, "Be": {"anions_around": 3.339, "median_bond_angstrom": 1.577}}, "largest_force_left_ev_angstrom": 0.043, "structure_from_learned_potential": {"lattice_angstrom": [[11.319, 0.0, 0.0], [0.0, 11.319, 0.0], [0.0, 0.0, 11.319]], "sites_fractional": [["O", 0.5179, 0.3858, 0.6065], ["Be", 0.4183, 0.3325, 0.5283], ["Al", 0.9122, 0.685, 0.336], ["Be", 0.9717, 0.5776, 0.8703], ["Al", 0.1619, 0.8635, 0.7354], ["Al", 0.5831, 0.7026, 0.6154], ["O", 0.5701, 0.7548, 0.1164], ["O", 0.3638, 0.1875, 0.9963], ["Be", 0.9687, 0.4233, 0.0495], ["O", 0.8358, 0.5569, 0.3006], ["O", 0.1568, 0.2523, 0.9152], ["O", 0.2063, 0.4082, 0.7488], ["Al", 0.4053, 0.1468, 0.8465], ["Be", 0.7269, 0.5182, 0.9897], ["O", 0.512, 0.1645, 0.2018], ["Be", 0.6599, 0.1216, 0.1998], ["O", 0.4261, 0.5856, 0.1176], ["O", 0.2776, 0.1166, 0.238], ["O", 0.4414, 0.9569, 0.1198], ["O", 0.298, 0.3899, 0.5144], ["Al", 0.6227, 0.3219, 0.514], ["O", 0.9395, 0.1833, 0.2572], ["O", 0.7994, 0.7926, 0.0705], ["Be", 0.2935, 0.6081, 0.2221], ["Be", 0.9908, 0.1891, 0.6521], ["Be", 0.5546, 0.6209, 0.186], ["Be", 0.6904, 0.909, 0.7565], ["O", 0.9817, 0.5, 0.7591], ["Be", 0.9831, 0.7555, 0.5773], ["Be", 0.8336, 0.2315, 0.3279], ["O", 0.8558, 0.5095, 0.0569], ["Be", 0.2076, 0.4304, 0.6066], ["O", 0.4362, 0.011, 0.3592], ["O", 0.674, 0.6413, 0.9352], ["O", 0.0475, 0.4065, 0.1698], ["O", 0.4329, 0.984, 0.5959], ["Be", 0.8119, 0.4623, 0.4107], ["Be", 0.5549, 0.8927, 0.17], ["O", 0.5393, 0.6071, 0.3216], ["O", 0.3463, 0.5929, 0.7167], ["O", 0.7673, 0.1974, 0.8144], ["Al", 0.1958, 0.032, 0.1361], ["Be", 0.4113, 0.0637, 0.236], ["O", 0.6228, 0.789, 0.7427], ["Be", 0.3669, 0.9414, 0.7094], ["Be", 0.085, 0.6927, 0.1288], ["Be", 0.805, 0.642, 0.5718], ["O", 0.4953, 0.2572, 0.4388], ["O", 0.8894, 0.3479, 0.3769], ["Be", 0.1244, 0.0624, 0.7577], ["O", 0.0871, 0.8338, 0.6048], ["O", 0.2267, 0.9484, 0.004], ["O", 0.6284, 0.027, 0.7285], ["Be", 0.6961, 0.1181, 0.46], ["Al", 0.7963, 0.8887, 0.196], ["Be", 0.6352, 0.6661, 0.8105], ["O", 0.2333, 0.0035, 0.7038], ["Be", 0.194, 0.5262, 0.0021], ["Al", 0.3787, 0.9225, 0.9799], ["Be", 0.2325, 0.1678, 0.3668], ["O", 0.9149, 0.6985, 0.8827], ["O", 0.1574, 0.2864, 0.3563], ["O", 0.25, 0.4919, 0.2931], ["O", 0.327, 0.7308, 0.2838], ["O", 0.5489, 0.2024, 0.8806], ["Be", 0.6862, 0.776, 0.3965], ["O", 0.999, 0.6804, 0.4641], ["O", 0.7994, 0.7968, 0.324], ["Be", 0.9177, 0.9881, 0.757], ["Be", 0.1338, 0.8545, 0.9592], ["Be", 0.9139, 0.7681, 0.9982], ["Be", 0.0357, 0.8623, 0.1901], ["Be", 0.6482, 0.1373, 0.8046], ["Al", 0.312, 0.6965, 0.8357], ["Be", 0.3811, 0.4757, 0.0349], ["O", 0.6928, 0.401, 0.9241], ["O", 0.8209, 0.8989, 0.7944], ["O", 0.318, 0.8046, 0.707], ["Be", 0.9714, 0.0864, 0.175], ["Be", 0.3485, 0.0018, 0.4727], ["Be", 0.794, 0.5306, 0.1759], ["Be", 0.5484, 0.9552, 0.3996], ["Be", 0.0473, 0.2175, 0.994], ["O", 0.3038, 0.5536, 0.9224], ["Be", 0.2037, 0.2657, 0.7776], ["Be", 0.5632, 0.013, 0.6075], ["O", 0.1697, 0.7664, 0.86], ["O", 0.1186, 0.1839, 0.6933], ["O", 0.6573, 0.5311, 0.1368], ["Al", 0.9515, 0.4439, 0.6171], ["O", 0.265, 0.885, 0.4418], ["O", 0.8429, 0.5182, 0.5396], ["O", 0.3259, 0.2071, 0.7312], ["O", 0.8792, 0.7222, 0.6537], ["O", 0.9325, 0.9581, 0.1915], ["O", 0.9051, 0.0861, 0.6658], ["Be", 0.2532, 0.1301, 0.6275], ["O", 0.4969, 0.3768, 0.0341], ["O", 0.2226, 0.6704, 0.5259], ["Be", 0.5559, 0.3755, 0.902], ["O", 0.5279, 0.3865, 0.2583], ["Be", 0.5225, 0.4717, 0.7079], ["Be", 0.5662, 0.4274, 0.1395], ["O", 0.9292, 0.2914, 0.9937], ["Be", 0.684, 0.7315, 0.0349], ["O", 0.6844, 0.2009, 0.0719], ["Be", 0.3361, 0.483, 0.8007], ["O", 0.2607, 0.4028, 0.0677], ["O", 0.091, 0.4753, 0.5477], ["O", 0.0674, 0.5002, 0.9477], ["Be", 0.1915, 0.8038, 0.5169], ["O", 0.6054, 0.5794, 0.709], ["O", 0.452, 0.7041, 0.5354], ["O", 0.0412, 0.8021, 0.0464], ["O", 0.5649, 0.8281, 0.3516], ["O", 0.0168, 0.7295, 0.2368], ["Al", 0.0183, 0.3146, 0.2917], ["Be", 0.2369, 0.3973, 0.39], ["O", 0.1849, 0.6045, 0.1199], ["Al", 0.4505, 0.7209, 0.3808], ["O", 0.698, 0.7074, 0.5122], ["O", 0.6676, 0.9748, 0.1873], ["Be", 0.4537, 0.7033, 0.0516], ["O", 0.4125, 0.9913, 0.8449], ["Al", 0.7771, 0.2701, 0.9535], ["O", 0.6758, 0.431, 0.4217], ["O", 0.0721, 0.1163, 0.0863], ["O", 0.9162, 0.298, 0.6423], ["O", 0.7155, 0.1649, 0.3292], ["Al", 0.5198, 0.2155, 0.0478], ["O", 0.637, 0.002, 0.4906], ["Be", 0.5116, 0.262, 0.3041], ["O", 0.7143, 0.2089, 0.564], ["O", 0.1612, 0.9083, 0.2263], ["Be", 0.8118, 0.1991, 0.6734], ["Be", 0.2603, 0.279, 0.0039], ["Be", 0.2514, 0.8466, 0.3122], ["Be", 0.3338, 0.6832, 0.6116], ["Be", 0.0917, 0.4469, 0.8198], ["Be", 0.1103, 0.6023, 0.5009], ["O", 0.2672, 0.1201, 0.4899], ["O", 0.4621, 0.4259, 0.8197], ["O", 0.0473, 0.9643, 0.8104], ["Be", 0.1781, 0.4562, 0.1787], ["Be", 0.5803, 0.4797, 0.3428], ["O", 0.4012, 0.7693, 0.9486], ["Be", 0.8681, 0.7713, 0.7784]]}, "structure_after_r2scan": {"lattice_angstrom": [[11.375, 0.133, -0.2], [0.133, 11.402, 0.075], [-0.2, 0.075, 11.173]], "sites_fractional": [["O", 0.5264, 0.3886, 0.6032], ["Be", 0.4236, 0.3347, 0.5287], ["Al", 0.9137, 0.6845, 0.3251], ["Be", 0.9725, 0.5753, 0.8697], ["Al", 0.1667, 0.8628, 0.7276], ["Al", 0.5866, 0.7043, 0.6129], ["O", 0.5753, 0.7529, 0.118], ["O", 0.3655, 0.1897, 0.9971], ["Be", 0.9687, 0.4223, 0.049], ["O", 0.8431, 0.5537, 0.3012], ["O", 0.1551, 0.259, 0.9192], ["O", 0.2082, 0.406, 0.753], ["Al", 0.4067, 0.1392, 0.8517], ["Be", 0.7258, 0.5156, 0.9942], ["O", 0.5126, 0.1661, 0.2036], ["Be", 0.6616, 0.1204, 0.2052], ["O", 0.4521, 0.5736, 0.1045], ["O", 0.2753, 0.117, 0.2335], ["O", 0.4365, 0.9516, 0.1282], ["O", 0.3002, 0.3898, 0.5215], ["Al", 0.6262, 0.3187, 0.5116], ["O", 0.9433, 0.181, 0.2617], ["O", 0.7953, 0.8022, 0.0603], ["Be", 0.2572, 0.6167, 0.2389], ["Be", 0.9895, 0.192, 0.659], ["Be", 0.57, 0.6225, 0.1867], ["Be", 0.6991, 0.9067, 0.7594], ["O", 0.9866, 0.4991, 0.7588], ["Be", 0.9846, 0.7601, 0.5686], ["Be", 0.8377, 0.2266, 0.3332], ["O", 0.8563, 0.5068, 0.058], ["Be", 0.21, 0.4315, 0.6116], ["O", 0.4343, 0.0142, 0.3625], ["O", 0.67, 0.6392, 0.9402], ["O", 0.0493, 0.3986, 0.1699], ["O", 0.4349, 0.9807, 0.5994], ["Be", 0.8143, 0.4603, 0.4104], ["Be", 0.5529, 0.8882, 0.184], ["O", 0.5465, 0.6098, 0.3223], ["O", 0.3373, 0.5931, 0.7162], ["O", 0.7649, 0.1962, 0.8193], ["Al", 0.1928, 0.0312, 0.1317], ["Be", 0.4107, 0.0639, 0.2344], ["O", 0.6357, 0.7874, 0.741], ["Be", 0.3692, 0.9382, 0.7119], ["Be", 0.0826, 0.7067, 0.1137], ["Be", 0.8088, 0.6451, 0.5657], ["O", 0.4957, 0.2584, 0.4379], ["O", 0.8926, 0.344, 0.381], ["Be", 0.1275, 0.0614, 0.7582], ["O", 0.086, 0.8394, 0.5962], ["O", 0.2246, 0.9515, 0.9993], ["O", 0.6325, 0.0224, 0.7332], ["Be", 0.6991, 0.1117, 0.4657], ["Al", 0.7932, 0.8922, 0.1904], ["Be", 0.6393, 0.6653, 0.8111], ["O", 0.2326, 0.0024, 0.7004], ["Be", 0.1925, 0.531, 0.0101], ["Al", 0.3749, 0.9163, 0.9849], ["Be", 0.2359, 0.1677, 0.3633], ["O", 0.9101, 0.6931, 0.8811], ["O", 0.1627, 0.2888, 0.3534], ["O", 0.2333, 0.4965, 0.301], ["O", 0.3205, 0.7289, 0.286], ["O", 0.5502, 0.186, 0.8864], ["Be", 0.6845, 0.7737, 0.3878], ["O", 0.9997, 0.6823, 0.4576], ["O", 0.7957, 0.7928, 0.3156], ["Be", 0.9236, 0.9876, 0.7646], ["Be", 0.121, 0.8725, 0.9401], ["Be", 0.9071, 0.778, 0.9872], ["Be", 0.0295, 0.8681, 0.1809], ["Be", 0.6496, 0.1316, 0.8102], ["Al", 0.3072, 0.6942, 0.8369], ["Be", 0.3793, 0.4757, 0.0327], ["O", 0.6904, 0.4021, 0.9248], ["O", 0.8314, 0.8971, 0.798], ["O", 0.3192, 0.8038, 0.7055], ["Be", 0.9686, 0.0875, 0.1738], ["Be", 0.3486, 0.0016, 0.474], ["Be", 0.7975, 0.5213, 0.1779], ["Be", 0.5468, 0.9556, 0.4011], ["Be", 0.0452, 0.2203, 0.993], ["O", 0.3005, 0.5487, 0.9244], ["Be", 0.2054, 0.2642, 0.7804], ["Be", 0.5645, 0.0087, 0.611], ["O", 0.1677, 0.7681, 0.8554], ["O", 0.1186, 0.1847, 0.6965], ["O", 0.6627, 0.5229, 0.1435], ["Al", 0.9542, 0.4429, 0.6167], ["O", 0.2639, 0.888, 0.4401], ["O", 0.8438, 0.5202, 0.5388], ["O", 0.3248, 0.203, 0.7345], ["O", 0.8841, 0.7268, 0.6456], ["O", 0.926, 0.9623, 0.189], ["O", 0.9092, 0.0889, 0.6764], ["Be", 0.2538, 0.1294, 0.6277], ["O", 0.4949, 0.3742, 0.0308], ["O", 0.2206, 0.6732, 0.5212], ["Be", 0.5552, 0.3887, 0.9066], ["O", 0.5131, 0.3934, 0.2581], ["Be", 0.5265, 0.4728, 0.7055], ["Be", 0.544, 0.4469, 0.1377], ["O", 0.928, 0.2944, 0.9911], ["Be", 0.684, 0.7345, 0.0334], ["O", 0.6888, 0.2013, 0.0784], ["Be", 0.3345, 0.4824, 0.7999], ["O", 0.2635, 0.4026, 0.0785], ["O", 0.0926, 0.4756, 0.5466], ["O", 0.0678, 0.4998, 0.953], ["Be", 0.1897, 0.8065, 0.5105], ["O", 0.6036, 0.5816, 0.7098], ["O", 0.4519, 0.7054, 0.5335], ["O", 0.0336, 0.8178, 0.0332], ["O", 0.5602, 0.8309, 0.342], ["O", 0.0106, 0.733, 0.2226], ["Al", 0.0173, 0.3115, 0.2948], ["Be", 0.2312, 0.3995, 0.3995], ["O", 0.1864, 0.6226, 0.1144], ["Al", 0.4515, 0.7194, 0.3764], ["O", 0.6965, 0.7085, 0.5081], ["O", 0.6629, 0.9756, 0.1897], ["Be", 0.4648, 0.695, 0.0462], ["O", 0.4117, 0.9847, 0.8494], ["Al", 0.7747, 0.2701, 0.9587], ["O", 0.6801, 0.4238, 0.416], ["O", 0.0653, 0.1144, 0.0826], ["O", 0.9137, 0.3003, 0.6472], ["O", 0.7229, 0.1585, 0.3357], ["Al", 0.5241, 0.2164, 0.0482], ["O", 0.6374, 0.9973, 0.4943], ["Be", 0.5049, 0.2672, 0.3008], ["O", 0.7146, 0.2035, 0.569], ["O", 0.156, 0.9091, 0.2218], ["Be", 0.8114, 0.1997, 0.6811], ["Be", 0.2622, 0.2799, 0.009], ["Be", 0.2488, 0.8496, 0.3099], ["Be", 0.3337, 0.6842, 0.6094], ["Be", 0.0951, 0.4429, 0.8265], ["Be", 0.1104, 0.6032, 0.4983], ["O", 0.2671, 0.12, 0.49], ["O", 0.4629, 0.4281, 0.8145], ["O", 0.056, 0.9625, 0.8175], ["Be", 0.1816, 0.4293, 0.189], ["Be", 0.58, 0.4782, 0.3404], ["O", 0.3984, 0.7647, 0.9502], ["Be", 0.8717, 0.769, 0.7723]]}, "run_times": ["r²SCAN and HSE06 on the channel's crystal in our DFT code (4 atoms): 11 s on 16 vCPUs (Intel Xeon).", "melt, quench and vibrations of the glass with PET-MAD, 6 runs (147 atoms): 2,526 to 6,368 s each on 4 vCPUs (AMD EPYC).", "r²SCAN relaxation of the glass in our DFT code, 6 runs (147 atoms): 114 to 233 s each on 16 vCPUs (AMD EPYC).", "levels of the glass in our DFT code, once with HSE06 and twice with dielectric-dependent PBE0, 6 runs (147 atoms): 139 to 283 s each on 16 vCPUs (AMD EPYC, Intel Xeon).", "melt and quench of the insulator on the channel with PET-MAD, 10 runs (324 atoms): 936 to 5,584 s each on 16 vCPUs (AMD EPYC, Intel Xeon).", "r²SCAN relaxation of the stack in our DFT code, 10 runs (414 atoms): 238 to 607 s each on 16 vCPUs (AMD EPYC, Intel Xeon)."]}